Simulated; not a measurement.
{"formula": "KNaAg2I4", "space_group": "I222", "property": "refractive index and optical absorption", "method": {"name": "r²SCAN+rVV10 by independent particles, moved to HSE06's gap, without excitons, local fields, phonons or spin–orbit coupling", "program": "dft", "known_error": "In our tests on 54 crystals with direct gaps over 1.2 eV, it missed the refractive index measured below the gap by 3% on average, while Abbe numbers were about a quarter too high, and absorption near the edge was often only half the measured."}, "notes": ["If p, d or f levels of I form a band edge, spin–orbit coupling mixes them, which can brighten a weak or forbidden transition, though not one that parity forbids, and can shrink the spread between polarisations.", "The onsets share the error of HSE06's gap. In our tests on 80 compounds of Cu or Ag, HSE06 missed the measured gap by 0.35 eV on average, and was usually too narrow.", "Coordinates of k are in the reciprocal axes of the conventional cell.", "The remaining notes are on the crystal's structure and ground state.", "r²SCAN+rVV10 puts Cu's and Ag's filled d levels too high, so such a compound's gap is typically 1 to 2 eV too narrow, and can close."], "caution": "Some of these results are doubtful; see the notes after them.", "values": {"refractive_index_at_long_wavelengths": 2.01, "electronic_permittivity": 4.06, "refractive_index_at_589_nm": 2.11, "refractive_index_at_589_nm_by_polarisation": {"along a": 2.18, "along b": 2.14, "along c": 1.99}, "birefringence_at_long_wavelengths": 0.163, "birefringence_at_589_nm": 0.188, "abbe_number": 15, "onset_of_direct_absorption_at_1_per_μm_eV": 3.5, "onset_above_band_gap_eV": 0.94, "onset_of_direct_absorption_at_10_per_μm_eV": 3.92, "direct_absorption_at_589_nm_per_μm": 0, "efficiency_of_an_ideal_solar_cell_0.5_μm_thick_by_direct_absorption_percent": 0.9}, "structure": {"cell": {"a": 7.93, "b": 8.361, "c": 8.729}, "sites": [["K", "2a", 0, 0, 0], ["Na", "2c", 0, 0, 0.5], ["Ag", "4j", 0, 0.5, 0.1653], ["I", "8k", 0.2421, 0.2076, 0.3169]], "relaxed_in": "r²SCAN+rVV10", "starting_structure": "a calculated one from the Alexandria database"}, "ground_state": {"method": "r²SCAN+rVV10", "program": "dft", "energy_above_hull_meV_per_atom": 66, "magnetic_order": "none"}, "notes_on_the_results": {"notes": ["Every transition is moved up by 0.67 eV, which makes the least direct gap 3.45 eV, as in HSE06. The band gap in HSE06 is 2.56 eV, and without phonons nothing is absorbed between the two.", "The transition across r²SCAN+rVV10's least direct gap, at a point near k = (0, 0, 0.56), is weak: its Kane energy 2|p|²/m is 0.34 eV, as a mean over polarisations (0.00 along a, 0.00 along b and 1.0 along c). The first transition at that point whose mean Kane energy is 1 eV or more lies 1.16 eV higher.", "Some polarisation reaches 1 per μm at 3.45 eV, and at 3.62 eV all of them do, a spread of 0.17 eV. By axis, it is first reached at 3.61 eV along a, 3.62 eV along b and 3.45 eV along c.", "Up to 10 eV, the mean ε₂, smoothed by 0.1 eV, has peaks of 4.1 at 4.2 eV, 3.4 at 5.2 eV and 5.6 at 7.8 eV.", "Sunlight (AM1.5G) offers 5.5 mA/cm² above the band gap of 2.56 eV, of which a film 500 nm thick on a mirror, with no reflection at its front, absorbs 0.4 by direct transitions. With only the radiative loss of a perfect absorber with that gap, a film's efficiency would be 0.9%. With so indirect a gap a real film also absorbs with a phonon's help, as silicon does, and could be far more efficient.", "Spin–orbit coupling, which is left out, narrows the least direct gap by 0.07 eV, and may move the onsets by as much."]}, "run_times": {"this_property": ["HSE06 single point with band energies (8 atoms, 32 k-points, bands at 1 k-point): 25 s on 16 vCPUs (Intel Xeon).", "r²SCAN+rVV10 single point with independent-particle optics (8 atoms, 4×4×4 k-mesh, 112 bands, k·p interpolation between the k-points): 96 s on 4 vCPUs (Intel Xeon).", "r²SCAN+rVV10 single point with independent-particle optics (8 atoms, 4×4×4 k-mesh, 1 k-point for the optics, 21 empty bands): 54 s on 4 vCPUs (Intel Xeon).", "Together these used 17 vCPU-minutes."]}}